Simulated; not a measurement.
{"formula": "Ca2CuF8", "space_group": "C2/m", "property": "refractive index and optical absorption", "method": {"name": "r²SCAN by independent particles, moved to HSE06's gap, without excitons, local fields, phonons or spin–orbit coupling", "program": "dft", "known_error": "We have no test on magnets, and in our tests on 54 other crystals with direct gaps over 1.2 eV, it missed the refractive index measured below the gap by 3% on average."}, "notes": ["HSE06 can hold up moments and open a false gap in a compound of more than divalent copper that is really a metal.", "The onsets share the error of HSE06's gap. In our tests on 44 magnetic insulators of 3d metals, HSE06 missed the measured gap, mostly an edge of absorption, by 0.7 eV on average, and was usually too wide.", "The remaining notes are on the crystal's structure and ground state.", "r²SCAN can choose the wrong magnetic order, or give one to a crystal that really has none."], "caution": "Some of these results are doubtful; see the notes after them.", "structure": {"cell": {"a": 9.458, "b": 7.185, "c": 4.435, "beta": 110.17}, "sites": [["Ca", "4i", 0.3409, 0, 0.6407], ["Cu", "2a", 0, 0, 0], ["F", "4i", 0.1124, 0, 0.7626], ["F", "4i", 0.4082, 0, 0.1903], ["F", "8j", 0.1301, 0.177, 0.2621]], "relaxed_in": "r²SCAN", "starting_structure": "a calculated one from the Alexandria database"}, "values": {"refractive_index_at_long_wavelengths": 1.91, "electronic_permittivity": 3.65, "refractive_index_at_589_nm": 1.97, "refractive_index_at_589_nm_by_polarisation": {"along b": 1.78, "at 41° from c": 1.95, "at 21° from a": 2.16}, "birefringence_at_long_wavelengths": 0.331, "birefringence_at_589_nm": 0.385, "abbe_number": null, "onset_of_direct_absorption_at_1_per_μm_eV": 1.57, "onset_above_band_gap_eV": 0.06, "onset_of_direct_absorption_at_10_per_μm_eV": 1.71, "direct_absorption_at_589_nm_per_μm": 2.3, "efficiency_of_an_ideal_solar_cell_0.5_μm_thick_by_direct_absorption_percent": 29.3}, "ground_state": {"method": "r²SCAN", "program": "dft", "energy_above_hull_meV_per_atom": 40, "magnetic_order": "antiferromagnetic"}, "notes_on_the_results": {"notes": ["Every transition is moved up by 1.15 eV, which makes the least direct gap 1.54 eV, as in HSE06. The band gap in HSE06 is 1.52 eV, and without phonons nothing is absorbed between the two.", "The transition across r²SCAN's least direct gap is forbidden or nearly so: its Kane energy 2|p|²/m is under 0.01 eV. No transition at that point up to 3.0 eV higher has a mean Kane energy of 1 eV.", "The polarisations' onsets lie close together: their spread, from where one reaches 1 per μm to where all do, is 0.03 eV.", "Up to 9 eV, the mean ε₂, smoothed, has 6 peaks, of which the lowest in energy and the most prominent are 2.0 at 1.7 eV, 2.7 at 2.5 eV, 3.0 at 4.1 eV and 4.4 at 5.5 eV.", "Light of 589 nm lies above the direct gap, so the index there is the real part of a complex one, which we haven't tested and which can change fast with the wavelength. The mean index rises by 0.0640 from 656 to 486 nm, for an Abbe number of 15.3, which doesn't count, since the crystal absorbs at or near those wavelengths.", "Sunlight (AM1.5G) offers 28.4 mA/cm² above the band gap of 1.52 eV, of which a film 500 nm thick on a mirror, with no reflection at its front, absorbs 26.1. With only the radiative loss of a perfect absorber with that gap, a film's efficiency would be 29.3%. That is as uncertain as the absorption near the edge.", "The shift exceeds the gap that it corrects, so the strength of the absorption near the edge is uncertain. Where that absorption is strong, the index is uncertain too, even at long wavelengths. In a magnet one shift for all transitions is crude, and those within an ion's own shell, which colour many such crystals, are missing.", "The remaining notes are on the crystal's structure and ground state.", "Without a U, the gap in r²SCAN of a compound with moments on an open d shell can be several times too narrow."]}, "run_times": {"this_property": ["HSE06 single point with band energies (22 atoms, 30 k-points, bands at 8 k-points, spin-polarised): 72 s on 16 vCPUs (AMD EPYC).", "r²SCAN single point with independent-particle optics, 2 runs (22 atoms, 144 k-points, spin-polarised): 22 s (1 k-point for the optics, 46 empty bands) and 8.8 min (83 empty bands) on 16 vCPUs (AMD EPYC).", "Together these used 2.8 vCPU-hours."]}}